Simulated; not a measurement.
{"formula": "Sc6As5P", "space_group": "C2/m", "property": "band gap", "method": {"name": "HSE06, without phonons or spin–orbit coupling", "program": "dft", "known_error": "In our tests HSE06 closed several narrow gaps, of up to 0.3 eV, and an optical one of 0.75 eV. A zero can also be false where the real crystal has a lower symmetry."}, "values": {"band_gap_eV": 0.0}, "structure": {"cell": {"a": 6.677, "b": 11.562, "c": 6.67, "beta": 109.49}, "sites": [["Sc", "4i", 0.2541, 0, 0.748], ["Sc", "8j", 0.2467, 0.3357, 0.7472], ["As", "2a", 0, 0, 0], ["As", "4g", 0, 0.3321, 0], ["As", "4h", 0, 0.1665, 0.5], ["P", "2d", 0, 0.5, 0.5]], "relaxed_in": "r²SCAN", "starting_structure": "a calculated one from the Alexandria database"}, "ground_state": {"method": "r²SCAN", "program": "dft", "energy_above_hull_meV_per_atom": 3, "band_gap_eV": 0.0, "magnetic_order": "none"}, "run_times": {"this_property": ["HSE06 single point with band energies (12 atoms, 4×4×4 k-mesh, bands at 3 k-points): 77 s on 16 vCPUs (Intel Xeon)."]}}